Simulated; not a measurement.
{"formula": "NiGeIrO6", "space_group": "P-31c", "property": "relaxed structure and formation energy", "method": {"name": "r²SCAN+U (U = 2.4 eV on Ni)", "program": "dft", "known_error": "On oxides and halides with a U in our tests, it missed measured formation enthalpies by 0.03 eV per atom and volumes by 1% on average. Its competing phases and elements may have used any of our builds. Put on one zero, their energies agreed within 0.13 meV per atom in nine of ten, but about one magnetic run in fifty ended in another state."}, "notes": ["A learned potential took the relaxation's first steps, and DFT finished it. No distortion of lower symmetry was looked for, except any that an order of spins or orbitals brings, so the crystal may be unstable against one.", "The values with spin–orbit coupling rest on a further run, with no atom moved and the spins started along c. All the others leave it out.", "The hull is built from a list of measured and predicted phases of these elements, in the same method. Most of those were relaxed by a learned potential and then loosely by DFT, which in a few left the potential's cell as it was.", "The energies of the metals with a U, and of O₂, F₂ and Cl₂, each have a shift that is fitted to measured formation enthalpies.", "Our list of phases has no other structure of this formula, so none was compared.", "Its gap is called direct or indirect in the zone of the magnetic cell, which is twice as large as the crystal's primitive cell and folds its bands.", "The magnetic orders were compared without spin–orbit coupling, which is strong on Ir, and can change which is lowest.", "r²SCAN+U can choose the wrong magnetic order, or give one to a crystal that really has none."], "caution": "Some of these results are doubtful; see the notes after them.", "values": {"formation_energy_eV_per_atom": -1.225, "energy_above_hull_meV_per_atom": 89, "band_gap_eV": 0.33, "gap_is_direct": false, "least_direct_gap_eV": 0.45, "density_g_per_cm3": 7.52, "volume_Å3_per_atom": 10.3, "magnetic_order": "antiferromagnetic", "kind_of_order_is_decided_in_this_method": true, "net_moment_μB_per_formula_unit": 0.0, "formation_energy_with_spin_orbit_eV_per_atom": -1.235, "band_gap_with_spin_orbit_eV": 0.27, "dimensions_of_bonding": 3, "is_polar": false, "nearest_neighbours_Å": {"Ge–O": 1.89, "Ir–O": 1.93, "Ni–O": 2.09}, "neighbours": {"Ni": "6 O at 2.09 Å [NiO₆ octahedron]", "Ge": "6 O at 1.89 Å [GeO₆ octahedron, angles 84 to 94°]", "Ir": "6 O at 1.93 Å [IrO₆ octahedron, angles 81 to 95°]", "O": "1 Ge at 1.89 Å, 1 Ir at 1.93 Å and 1 Ni at 2.09 Å"}, "shortest_distances_of_other_pairs_Å": {"Ge–Ir": 2.87, "Ni–Ge": 3.6, "Ni–Ir": 3.6}, "lowest_mixture_of_other_formulas": [{"formula": "NiIr2O6", "space_group": "P4_2/mnm", "share_of_atoms": 0.5, "formation_energy_eV_per_atom": -1.053, "structure_is_by_analogy": true}, {"formula": "GeO2", "space_group": "P4_2/mnm", "share_of_atoms": 0.25, "formation_energy_eV_per_atom": -1.917, "structure_is_from": "the Materials Project"}, {"formula": "Ni2GeO4", "space_group": "Fd-3m", "share_of_atoms": 0.194, "formation_energy_eV_per_atom": -1.587, "structure_is_from": "the Materials Project"}, {"formula": "O2", "share_of_atoms": 0.056}], "energy_above_that_mixture_meV_per_atom": 89}, "structure": {"cell": {"a": 4.97, "c": 8.664}, "sites": [["Ni", "2b", 0, 0, 0], ["Ge", "2c", "1/3", "2/3", 0.25], ["Ir", "2d", "2/3", "1/3", 0.25], ["O", "12i", 0.0059, 0.3547, 0.1323]], "relaxed_in": "r²SCAN+U (U = 2.4 eV on Ni)", "before_relaxation": {"source": "a calculated one from the Alexandria database", "space_group": "P-31c", "cell": {"a": 5.046, "c": 8.722}, "sites": [["Ni", "2b", 0, 0, 0], ["Ge", "2c", "1/3", "2/3", 0.25], ["Ir", "2d", "2/3", "1/3", 0.25], ["O", "12i", 0.0049, 0.3539, 0.1319]]}}, "notes_on_the_results": {"notes": ["Through its 6 O, Ni shares corners with 6 Ge and 6 Ir. Through its 6 O, Ge shares edges with 3 Ir, and corners with 6 Ni. Through its 6 O, Ir shares edges with 3 Ge, and corners with 6 Ni.", "The formation energy is relative to Ni's fitted energy, diamond Ge, fcc Ir and O₂'s fitted energy.", "Occupations of the d shells' natural orbitals, out of 1 for each spin, with U = 2.4 eV on Ni: Ni, majority 1.00, 0.99 × 3, 0.98 and minority 1.00 × 2, 0.99, 0.13 × 2.", "The electrons with a U may settle in several states, and this is the lowest that a search found in this cell.", "Spin–orbit coupling changes the gap by at most a third, and on average narrows the direct gaps by under a third of the least one, so the bands are taken not to be inverted by it. Its band edges weren't searched for again with spin–orbit coupling, so its gap with that may be too wide.", "The crystal has moments on Ir, which has no U, and in our tests on such compounds the gap in r²SCAN+U was typically a third of HSE06's."]}, "run_times": {"relaxation_and_ground_state": ["The learned potential PET-OMat, first guess at the structure, which DFT may not use (18 atoms): 8 s on 4 vCPUs (AMD EPYC).", "r²SCAN+U single point, 6 runs: from 17 s (18 atoms, 75 k-points, spin-polarised) to 26 s (18 atoms, 192 k-points, spin-polarised, light settings) on 4 vCPUs (AMD EPYC), summing to 2.1 min.", "r²SCAN+U single point, 12 runs (spin-polarised): from 9 s (18 atoms, 196 k-points, light settings) to 37 s (36 atoms, 96 k-points, light settings) on 16 vCPUs (AMD EPYC), summing to 4.2 min.", "r²SCAN+U search for the lowest filling of the orbitals, 2 runs (spin-polarised, light settings): 29 s (36 atoms, 12 k-points) and 1.8 min (18 atoms, 18 k-points) on 4 vCPUs (AMD EPYC).", "r²SCAN+U relaxation, 3 runs (spin-polarised): from 24 s (18 atoms, 320 k-points, 5 steps) to 44 s (36 atoms, 54 k-points, 6 steps) on 16 vCPUs (AMD EPYC), summing to 93 s.", "r²SCAN+U single point with band energies, 4 runs (36 atoms, spin-polarised): from 20 s (45 k-points, bands at 15 k-points) to 74 s (108 k-points, bands at 131 k-points) on 16 vCPUs (AMD EPYC), summing to 2.8 min.", "r²SCAN+U+SOC single point with band energies (36 atoms, 45 k-points, bands at 15 k-points): 69 s on 16 vCPUs (AMD EPYC).", "Together these used 2.9 vCPU-hours."]}}